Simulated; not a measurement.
{"formula": "Ti11Co4In9", "space_group": "Cmmm", "property": "electric field gradients and quadrupole couplings", "method": {"name": "r²SCAN", "program": "dft", "known_error": "In our tests on 74 crystals, none a known magnet or with a U, 83 quadrupole couplings lay typically 10% from the measured ones, but small ones can be far off, and in four salts with nearly degenerate d orbitals Fe's Mössbauer splittings were mostly 1.6 to 3 times too large."}, "notes": ["The gradients are for atoms at rest. Vzz is the tensor's principal value of largest size. A coupling is the size of eQVzz/h, for the isotope's tabulated quadrupole moment Q (Stone, IAEA, INDC(NDS)-0833, 2021). A site's number counts its element's sites in the structure's order.", "Spin–orbit coupling is left out, which can move the gradients at and beside In. In our tests it moved some heavy elements' by next to nothing, and Bi's in Bi₂Se₃ by over half.", "The gradients are those of the magnetic state, whose order, uneven filling of the orbitals or slight distortion can give a site a gradient or an asymmetry that the structure's symmetry forbids. Where it makes a site's atoms differ, the largest is given. An NQR line leaves out the hyperfine field of that order, which would split it.", "The remaining notes are on the crystal's structure and ground state.", "r²SCAN puts the magnetic metals Cr, Fe and Co too low in energy beside many of their compounds, so one that has been made can seem unstable, most of all where that element is among its competing phases.", "r²SCAN can give a metal moments that are too large, or that the real one lacks, and can choose the wrong order."], "caution": "Some of these results are doubtful; see the notes after them.", "values": {"sites": {"Ti1": {"Vzz_1e21_V_per_m2": 4.44, "asymmetry": 0.17, "isotope": "49Ti", "quadrupole_coupling_size_MHz": 26.5, "highest_NQR_line_MHz": 5.67}, "Ti2": {"Vzz_1e21_V_per_m2": 5.27, "asymmetry": 0.09, "isotope": "49Ti", "quadrupole_coupling_size_MHz": 31.5, "highest_NQR_line_MHz": 6.74}, "Ti3": {"Vzz_1e21_V_per_m2": -1.19, "asymmetry": 0.91, "isotope": "49Ti", "quadrupole_coupling_size_MHz": 7.14, "highest_NQR_line_MHz": 1.39}, "Ti4": {"Vzz_1e21_V_per_m2": 5.74, "asymmetry": 0.2, "isotope": "49Ti", "quadrupole_coupling_size_MHz": 34.3, "highest_NQR_line_MHz": 7.32}, "Ti5": {"Vzz_1e21_V_per_m2": 2.4, "asymmetry": 0.77, "isotope": "49Ti", "quadrupole_coupling_size_MHz": 14.3, "highest_NQR_line_MHz": 2.87}, "Co": {"Vzz_1e21_V_per_m2": 2.83, "asymmetry": 0.39, "isotope": "59Co", "quadrupole_coupling_size_MHz": 28.8, "highest_NQR_line_MHz": 6.07}, "In1": {"Vzz_1e21_V_per_m2": 10.0, "asymmetry": 0.03, "Vzz_axis": "along c (towards a neighbouring In)", "isotope": "115In", "quadrupole_coupling_size_MHz": 187, "highest_NQR_line_MHz": 31.2}, "In2": {"Vzz_1e21_V_per_m2": -7.58, "asymmetry": 0.6, "Vzz_axis": "at 35° to its shortest bond (to Ti)", "isotope": "115In", "quadrupole_coupling_size_MHz": 142, "highest_NQR_line_MHz": 22.9}, "In3": {"Vzz_1e21_V_per_m2": -10.6, "asymmetry": 0.4, "Vzz_axis": "towards a neighbouring Co", "isotope": "115In", "quadrupole_coupling_size_MHz": 199, "highest_NQR_line_MHz": 32.7}}}, "structure": {"cell": {"a": 13.632, "b": 19.75, "c": 3.067}, "sites": [["Ti", "2a", 0, 0, 0], ["Ti", "4g", 0.3179, 0, 0], ["Ti", "4i", 0, 0.1464, 0], ["Ti", "4i", 0, 0.3739, 0], ["Ti", "8p", 0.2492, 0.3267, 0], ["Co", "8q", 0.1462, 0.3983, 0.5], ["In", "2c", 0.5, 0, 0.5], ["In", "8q", 0.1056, 0.2551, 0.5], ["In", "8q", 0.1508, 0.0733, 0.5]], "relaxed_in": "r²SCAN", "starting_structure": "a calculated one from the Alexandria database"}, "ground_state": {"method": "r²SCAN", "program": "dft", "energy_above_hull_meV_per_atom": 26, "magnetic_order": "antiferromagnetic"}, "notes_on_the_results": {"notes": ["By Löwdin's projections, In1's p orbital along the axis of Vzz holds 0.76 electrons, and the two across it 0.99 each on average; In2's p orbital along the axis of Vzz holds 0.94 electrons, and the two across it 0.83 each on average; In3's p orbital along the axis of Vzz holds 0.99 electrons, and the two across it 0.80 each on average. These counts move charge from anions to cations, so they compare only between sites with like neighbours, and to about 0.03 electron. In our tests such counts followed large changes of a gradient, but not always those of about 10%.", "At Ti1, Ti2, Ti3, Ti4, Ti5 and Co, a coarser mesh of k-points may change the gradient by up to a quarter, or by 0.04 × 10²¹ V/m² where it is small.", "Where the asymmetry is near 1, Vzz's sign and axis say little."]}, "run_times": {"this_property": ["r²SCAN single point with electric field gradients, 2 runs (48 atoms, spin-polarised): 1.9 min (84 k-points) and 2.6 min (120 k-points) on 16 vCPUs (AMD EPYC).", "r²SCAN single point (48 atoms, 108 k-points, spin-polarised): 3.2 min on 16 vCPUs (AMD EPYC).", "Together these used 2.1 vCPU-hours."]}}